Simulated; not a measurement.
{"series": "Hf0.5Zr0.5O2 with 2n La on cation sites, n Si on cation sites and n anion vacancies, in a cell of 32 formula units, stress-free", "what_changes": "the number n", "about": "These values are gathered from the members' own records, and the series may have further members that aren't given here. A pair of members is compared in the methods that have both. The methods disagree on it if two put it in opposite orders, each by more than any stated margin, and it's otherwise too close to tell if one is within that margin. Signs are counted likewise. A percentage is null where the mean size is within the margin. Agreement between methods doesn't show that they're right.", "quantities": [{"quantity": "the monoclinic (P2₁/c) phase's energy over the polar phase's, in meV per formula unit", "methods_and_checks": ["DFT, from structures that the learned potential PET-MAD proposed. Each semilocal functional has its own relaxations, and any other method is a single point on those of r²SCAN+rVV10. The nearest checks against measurements follow, for r²SCAN+rVV10. The tetragonal phase's energy over the monoclinic's at 0 K, against the heats of that change in hot HfO2 and ZrO2: 28% too high on 2 values (mark 30%); the change is 98% off. This missed our marks. Whether the dopants with which one lab found a high remanent polarisation (Y, La, Sr, Ba, Nd, Sm and Er) favour polar over monoclinic HfO2, at 6.25%, more than those with a low one (Al, Ga, In, Mg, Co and Ni): 42 of 42 pairs go the right way. This met our marks. The order within either group wasn't tested. Which way HfO2's phases move with more Y, Sr, Ba, Mg or Ce, against experiment: 5 of 6 go the right way. This met our marks. The wrong one is Mg's."], "members": [{"member": "n = 0 (Hf16Zr16O64)", "r²SCAN+rVV10": -38.9, "r²SCAN": -55.7, "PBEsol": -56.4, "LDA": -44.2, "HSE06": -65.6}, {"member": "n = 1 (Zr15Hf14La2SiO63)", "r²SCAN+rVV10": -15.9, "r²SCAN": -32.6, "PBEsol": -32.8, "LDA": -19.5, "HSE06": -44.6}, {"member": "n = 2 (Hf13Zr13La4Si2O62)", "r²SCAN": 9.1, "PBEsol": 6.1, "LDA": 16.1, "HSE06": -1.4}]}, {"quantity": "the tetragonal (P4₂/nmc) phase's energy over the polar phase's, in meV per formula unit", "methods_and_checks": ["DFT, from structures that the learned potential PET-MAD proposed. Each semilocal functional has its own relaxations, and any other method is a single point on those of r²SCAN+rVV10. The nearest checks against measurements follow, for r²SCAN+rVV10. The tetragonal phase's energy over the monoclinic's at 0 K, against the heats of that change in hot HfO2 and ZrO2: 28% too high on 2 values (mark 30%); the change is 98% off. This missed our marks. Whether the dopants with which one lab found a high remanent polarisation (Y, La, Sr, Ba, Nd, Sm and Er) favour polar over monoclinic HfO2, at 6.25%, more than those with a low one (Al, Ga, In, Mg, Co and Ni): 42 of 42 pairs go the right way. This met our marks. The order within either group wasn't tested. Which way HfO2's phases move with more Y, Sr, Ba, Mg or Ce, against experiment: 5 of 6 go the right way. This met our marks. The wrong one is Mg's."], "members": [{"member": "n = 0 (Hf16Zr16O64)", "r²SCAN+rVV10": 53.9, "r²SCAN": 56.4, "PBEsol": 50.5, "LDA": 39.2, "HSE06": 54.2}, {"member": "n = 1 (Zr15Hf14La2SiO63)", "r²SCAN+rVV10": -23.1, "r²SCAN": -16.7, "PBEsol": -23.0, "LDA": -37.6, "HSE06": -16.8}, {"member": "n = 2 (Hf13Zr13La4Si2O62)", "note": "Its own record lists a doubt. The cell that is listed as tetragonal is so only on average. It has distorted with the cell's own period, and only 41% of the Hf and Zr that could have eight bonds keep them. An undistorted tetragonal phase would lie higher.", "r²SCAN": -43.1, "PBEsol": -51.1, "LDA": -62.7, "HSE06": -49.6}]}, {"quantity": "the polar phase's gap, in eV", "methods_and_checks": ["DFT, from structures that the learned potential PET-MAD proposed. Each semilocal functional has its own relaxations, and any other method is a single point on those of r²SCAN+rVV10. The gap counts a defect's level. The nearest checks against measurements follow. The HSE06 gap, against a film of Hf0.5Zr0.5O2: 6% too high on 1 value (mark 10%). This met our marks."], "members": [{"member": "n = 0 (Hf16Zr16O64)", "r²SCAN+rVV10": 4.58, "r²SCAN": 4.58, "PBEsol": 4.03, "LDA": 4.05, "HSE06": 5.72}, {"member": "n = 1 (Zr15Hf14La2SiO63)", "r²SCAN+rVV10": 4.31, "r²SCAN": 4.33, "PBEsol": 3.81, "LDA": 3.8, "HSE06": 5.44}, {"member": "n = 2 (Hf13Zr13La4Si2O62)", "r²SCAN+rVV10": 4.18, "r²SCAN": 4.24, "PBEsol": 3.69, "LDA": 3.63, "HSE06": 5.31}], "agreement": {"margin": 0.03, "all methods": {"on_each_member's_sign": {"agree": 3, "disagree": 0}, "on_each_pair's_order": {"agree": 3, "disagree": 0}}, "r²SCAN against r²SCAN+rVV10": {"on_each_member's_sign": {"agree": 3, "disagree": 0}, "on_each_pair's_order": {"agree": 3, "disagree": 0}, "mean_difference": 0.0267, "mean_absolute_difference_as_percent_of_the_mean_size": 0.6, "mean_absolute_difference_in_changes_between_members_as_percent_of_their_mean_size": 15.0}, "PBEsol against r²SCAN+rVV10": {"on_each_member's_sign": {"agree": 3, "disagree": 0}, "on_each_pair's_order": {"agree": 3, "disagree": 0}, "mean_difference": -0.513, "mean_absolute_difference_as_percent_of_the_mean_size": 11.8, "mean_absolute_difference_in_changes_between_members_as_percent_of_their_mean_size": 15.0}, "LDA against r²SCAN+rVV10": {"on_each_member's_sign": {"agree": 3, "disagree": 0}, "on_each_pair's_order": {"agree": 3, "disagree": 0}, "mean_difference": -0.53, "mean_absolute_difference_as_percent_of_the_mean_size": 12.2, "mean_absolute_difference_in_changes_between_members_as_percent_of_their_mean_size": 10.0}, "HSE06 against r²SCAN+rVV10": {"on_each_member's_sign": {"agree": 3, "disagree": 0}, "on_each_pair's_order": {"agree": 3, "disagree": 0}, "mean_difference": 1.13, "mean_absolute_difference_as_percent_of_the_mean_size": 26.0, "mean_absolute_difference_in_changes_between_members_as_percent_of_their_mean_size": 2.5}}}, {"quantity": "the barrier to uniform reversal by the tetragonal structure, in meV per formula unit", "methods_and_checks": ["DFT, from structures that the learned potential PET-MAD proposed. Each semilocal functional has its own relaxations, and any other method is a single point on those of r²SCAN+rVV10. A barrier is its top over the starting state, so it leaves out the larger climb from any lower structure on the way. Barriers have no measured values. The nearest checks against measurements follow, for r²SCAN+rVV10. The steepest slope of a uniform reversal's energy against its polarisation, on the route where it's least, against the coercive fields along c of (111) HfO2 films with Ce, Y or Zr: 7.7 times as large on 5 values (mark 50%). This missed our marks. Films switch by nuclei and moving walls."], "members": [{"member": "n = 0 (Hf16Zr16O64)", "r²SCAN+rVV10": 62.2, "r²SCAN": 61.1, "PBEsol": 59.2, "LDA": 56.9, "HSE06": 59.4}, {"member": "n = 1 (Zr15Hf14La2SiO63)", "note": "Its own record lists a doubt. On the route by the tetragonal structure, in r²SCAN+rVV10, r²SCAN, PBEsol and LDA, an atom ends on another site than its own, as when it fills a vacancy. That hop is part of the route's energies and of the charge that it moves.", "r²SCAN+rVV10": 37.6, "r²SCAN": 34.5, "PBEsol": 33.5, "LDA": 27.6, "HSE06": 33.3}, {"member": "n = 2 (Hf13Zr13La4Si2O62)", "note": "No value, as the reversed state relaxed to a structure nearer to the tetragonal phase."}], "agreement": {"margin": 2.0, "all methods": {"on_each_member's_sign": {"agree": 2, "disagree": 0}, "on_each_pair's_order": {"agree": 1, "disagree": 0}}, "r²SCAN against r²SCAN+rVV10": {"on_each_member's_sign": {"agree": 2, "disagree": 0}, "on_each_pair's_order": {"agree": 1, "disagree": 0}, "mean_difference": -2.1, "mean_absolute_difference_as_percent_of_the_mean_size": 4.2, "mean_absolute_difference_in_changes_between_members_as_percent_of_their_mean_size": 8.1}, "PBEsol against r²SCAN+rVV10": {"on_each_member's_sign": {"agree": 2, "disagree": 0}, "on_each_pair's_order": {"agree": 1, "disagree": 0}, "mean_difference": -3.55, "mean_absolute_difference_as_percent_of_the_mean_size": 7.1, "mean_absolute_difference_in_changes_between_members_as_percent_of_their_mean_size": 4.5}, "LDA against r²SCAN+rVV10": {"on_each_member's_sign": {"agree": 2, "disagree": 0}, "on_each_pair's_order": {"agree": 1, "disagree": 0}, "mean_difference": -7.65, "mean_absolute_difference_as_percent_of_the_mean_size": 15.3, "mean_absolute_difference_in_changes_between_members_as_percent_of_their_mean_size": 19.1}, "HSE06 against r²SCAN+rVV10": {"on_each_member's_sign": {"agree": 2, "disagree": 0}, "on_each_pair's_order": {"agree": 1, "disagree": 0}, "mean_difference": -3.55, "mean_absolute_difference_as_percent_of_the_mean_size": 7.1, "mean_absolute_difference_in_changes_between_members_as_percent_of_their_mean_size": 6.1}}}, {"quantity": "the barrier to uniform reversal across the cation planes, in meV per formula unit", "methods_and_checks": ["DFT, from structures that the learned potential PET-MAD proposed. Each semilocal functional has its own relaxations, and any other method is a single point on those of r²SCAN+rVV10. A barrier is its top over the starting state, so it leaves out the larger climb from any lower structure on the way. Barriers have no measured values. The nearest checks against measurements follow, for r²SCAN+rVV10. The steepest slope of a uniform reversal's energy against its polarisation, on the route where it's least, against the coercive fields along c of (111) HfO2 films with Ce, Y or Zr: 7.7 times as large on 5 values (mark 50%). This missed our marks. Films switch by nuclei and moving walls."], "members": [{"member": "n = 0 (Hf16Zr16O64)", "r²SCAN+rVV10": 148.2, "r²SCAN": 161.8, "PBEsol": 152.4, "LDA": 148.3, "HSE06": 181.5}, {"member": "n = 1 (Zr15Hf14La2SiO63)", "note": "Its own record lists a doubt. On the route across the cation planes, in r²SCAN+rVV10, r²SCAN, PBEsol and LDA, an atom ends on another site than its own, as when it fills a vacancy. That hop is part of the route's energies and of the charge that it moves.", "r²SCAN+rVV10": 140.4, "r²SCAN": 151.2, "PBEsol": 130.9, "LDA": 126.9, "HSE06": 167.1}, {"member": "n = 2 (Hf13Zr13La4Si2O62)", "note": "No value, as the reversed state distorted past our own limits for counting it as that phase, or changed its variant."}], "agreement": {"margin": 2.0, "all methods": {"on_each_member's_sign": {"agree": 2, "disagree": 0}, "on_each_pair's_order": {"agree": 1, "disagree": 0}}, "r²SCAN against r²SCAN+rVV10": {"on_each_member's_sign": {"agree": 2, "disagree": 0}, "on_each_pair's_order": {"agree": 1, "disagree": 0}, "mean_difference": 12.2, "mean_absolute_difference_as_percent_of_the_mean_size": 8.5, "mean_absolute_difference_in_changes_between_members_as_percent_of_their_mean_size": 35.9}, "PBEsol against r²SCAN+rVV10": {"on_each_member's_sign": {"agree": 2, "disagree": 0}, "on_each_pair's_order": {"agree": 1, "disagree": 0}, "mean_difference": -2.65, "mean_absolute_difference_as_percent_of_the_mean_size": 4.7, "mean_absolute_difference_in_changes_between_members_as_percent_of_their_mean_size": 175.6}, "LDA against r²SCAN+rVV10": {"on_each_member's_sign": {"agree": 2, "disagree": 0}, "on_each_pair's_order": {"agree": 1, "disagree": 0}, "mean_difference": -6.7, "mean_absolute_difference_as_percent_of_the_mean_size": 4.7, "mean_absolute_difference_in_changes_between_members_as_percent_of_their_mean_size": 174.4}, "HSE06 against r²SCAN+rVV10": {"on_each_member's_sign": {"agree": 2, "disagree": 0}, "on_each_pair's_order": {"agree": 1, "disagree": 0}, "mean_difference": 30.0, "mean_absolute_difference_as_percent_of_the_mean_size": 20.8, "mean_absolute_difference_in_changes_between_members_as_percent_of_their_mean_size": 84.6}}}, {"quantity": "the barrier on the lowest free path found, in meV per formula unit", "methods_and_checks": ["DFT, from structures that the learned potential PET-MAD proposed. Each semilocal functional has its own relaxations, and any other method is a single point on those of r²SCAN+rVV10. A barrier is its top over the starting state, so it leaves out the larger climb from any lower structure on the way. On a free path the rows of atoms needn't reverse in step, so its barrier depends on the cell's size. The main method is r²SCAN+rVV10. The other methods have only the saddle that is highest in the main one. Barriers have no measured values. The nearest checks against measurements follow, for r²SCAN+rVV10. The steepest slope of a uniform reversal's energy against its polarisation, on the route where it's least, against the coercive fields along c of (111) HfO2 films with Ce, Y or Zr: 7.7 times as large on 5 values (mark 50%). This missed our marks. Films switch by nuclei and moving walls."], "members": [{"member": "n = 0 (Hf16Zr16O64)", "r²SCAN+rVV10": 56.8, "r²SCAN": 61.4, "PBEsol": 56.3, "LDA": 55.9}, {"member": "n = 1 (Zr15Hf14La2SiO63)", "note": "The free path began as the route by the tetragonal structure. Its own record lists a doubt. On the route by the tetragonal structure, in r²SCAN+rVV10, r²SCAN, PBEsol and LDA, an atom ends on another site than its own, as when it fills a vacancy. That hop is part of the route's energies and of the charge that it moves.", "r²SCAN+rVV10": 18.8, "r²SCAN": 16.5, "PBEsol": 15.1, "LDA": 17.4, "HSE06": 14.6}, {"member": "n = 2 (Hf13Zr13La4Si2O62)", "note": "No value, for a reason that its own record gives."}]}, {"quantity": "the polarisation that reverses by the tetragonal structure, in μC/cm²", "methods_and_checks": ["DFT, from structures that the learned potential PET-MAD proposed. Each semilocal functional has its own relaxations, and any other method is a single point on those of r²SCAN+rVV10. The nearest checks against measurements follow, for r²SCAN+rVV10. The polarisation by the tetragonal route, against spontaneous ones inferred from Y-doped HfO2 films: 12% off on 3 values (mark 20%). This met our marks. That polarisation, against √3 times the remanent one of (111) HfO2 films with Ce, Y or Zr: 2.1 times as large on 5 values (mark 20%); the changes are 46% off; 2 of 2 go the right way. This missed our marks. A remanent value counts only the part of a film that is polar and switches."], "members": [{"member": "n = 0 (Hf16Zr16O64)", "r²SCAN+rVV10": 53.8, "r²SCAN": 52.0, "PBEsol": 54.5, "LDA": 56.7}, {"member": "n = 1 (Zr15Hf14La2SiO63)", "note": "Its own record lists a doubt. On the route by the tetragonal structure, in r²SCAN+rVV10, r²SCAN, PBEsol and LDA, an atom ends on another site than its own, as when it fills a vacancy. That hop is part of the route's energies and of the charge that it moves.", "r²SCAN+rVV10": 45.7, "r²SCAN": 44.2, "PBEsol": 46.3, "LDA": 48.0}, {"member": "n = 2 (Hf13Zr13La4Si2O62)", "note": "No value, as the reversed state relaxed to a structure nearer to the tetragonal phase."}], "agreement": {"margin": 0.3, "all methods": {"on_each_member's_sign": {"agree": 2, "disagree": 0}, "on_each_pair's_order": {"agree": 1, "disagree": 0}}, "r²SCAN against r²SCAN+rVV10": {"on_each_member's_sign": {"agree": 2, "disagree": 0}, "on_each_pair's_order": {"agree": 1, "disagree": 0}, "mean_difference": -1.65, "mean_absolute_difference_as_percent_of_the_mean_size": 3.3, "mean_absolute_difference_in_changes_between_members_as_percent_of_their_mean_size": 3.7}, "PBEsol against r²SCAN+rVV10": {"on_each_member's_sign": {"agree": 2, "disagree": 0}, "on_each_pair's_order": {"agree": 1, "disagree": 0}, "mean_difference": 0.65, "mean_absolute_difference_as_percent_of_the_mean_size": 1.3, "mean_absolute_difference_in_changes_between_members_as_percent_of_their_mean_size": 1.2}, "LDA against r²SCAN+rVV10": {"on_each_member's_sign": {"agree": 2, "disagree": 0}, "on_each_pair's_order": {"agree": 1, "disagree": 0}, "mean_difference": 2.6, "mean_absolute_difference_as_percent_of_the_mean_size": 5.2, "mean_absolute_difference_in_changes_between_members_as_percent_of_their_mean_size": 7.4}}}, {"quantity": "the polarisation that reverses across the cation planes, in μC/cm²", "methods_and_checks": ["DFT, from structures that the learned potential PET-MAD proposed. Each semilocal functional has its own relaxations, and any other method is a single point on those of r²SCAN+rVV10. The nearest checks against measurements follow, for r²SCAN+rVV10. The polarisation by the tetragonal route, against spontaneous ones inferred from Y-doped HfO2 films: 12% off on 3 values (mark 20%). This met our marks. That polarisation, against √3 times the remanent one of (111) HfO2 films with Ce, Y or Zr: 2.1 times as large on 5 values (mark 20%); the changes are 46% off; 2 of 2 go the right way. This missed our marks. A remanent value counts only the part of a film that is polar and switches."], "members": [{"member": "n = 0 (Hf16Zr16O64)", "r²SCAN+rVV10": 67.3, "r²SCAN": 68.5, "PBEsol": 67.0, "LDA": 66.7}, {"member": "n = 1 (Zr15Hf14La2SiO63)", "note": "Its own record lists a doubt. On the route across the cation planes, in r²SCAN+rVV10, r²SCAN, PBEsol and LDA, an atom ends on another site than its own, as when it fills a vacancy. That hop is part of the route's energies and of the charge that it moves.", "r²SCAN+rVV10": 70.1, "r²SCAN": 71.7, "PBEsol": 71.2, "LDA": 72.6}, {"member": "n = 2 (Hf13Zr13La4Si2O62)", "note": "No value, as the reversed state distorted past our own limits for counting it as that phase, or changed its variant."}], "agreement": {"margin": 0.3, "all methods": {"on_each_member's_sign": {"agree": 2, "disagree": 0}, "on_each_pair's_order": {"agree": 1, "disagree": 0}}, "r²SCAN against r²SCAN+rVV10": {"on_each_member's_sign": {"agree": 2, "disagree": 0}, "on_each_pair's_order": {"agree": 1, "disagree": 0}, "mean_difference": 1.4, "mean_absolute_difference_as_percent_of_the_mean_size": 2.0, "mean_absolute_difference_in_changes_between_members_as_percent_of_their_mean_size": 14.3}, "PBEsol against r²SCAN+rVV10": {"on_each_member's_sign": {"agree": 2, "disagree": 0}, "on_each_pair's_order": {"agree": 1, "disagree": 0}, "mean_difference": 0.4, "mean_absolute_difference_as_percent_of_the_mean_size": 1.0, "mean_absolute_difference_in_changes_between_members_as_percent_of_their_mean_size": 50.0}, "LDA against r²SCAN+rVV10": {"on_each_member's_sign": {"agree": 2, "disagree": 0}, "on_each_pair's_order": {"agree": 1, "disagree": 0}, "mean_difference": 0.95, "mean_absolute_difference_as_percent_of_the_mean_size": 2.3, "mean_absolute_difference_in_changes_between_members_as_percent_of_their_mean_size": 110.7}}}]}